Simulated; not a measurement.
{"title": "A matched pair for the selective deposition of W: WCl₅, with no inhibitor, on oxidised Cu and on SiO₂", "precursor": "WCl₅ [tungsten pentachloride]", "co-reactant": "H₂ [hydrogen]", "series": ["Selective deposition: WCl₅ [tungsten pentachloride], with no inhibitor, on two surfaces. The first is each member in turn, and the second is amorphous SiO₂ with 4.1 OH per nm²", "Selective deposition: each precursor, with no inhibitor, on two surfaces. The first is Cu₂O(100) with 5.6 bridging OH per nm² (a model of copper's native oxide), and the second is amorphous SiO₂ with 4.1 OH per nm²"], "method": "Plane-wave PAW DFT, on periodic slabs. Learned potentials quenched any glass and proposed the poses and paths, and r²SCAN+rVV10 refined the lowest, so it gives the structures, bond lengths and charges. The other functionals' energies are single points on those structures, with hybrids only where the slab has a gap. A lower pose or path may exist, and only a few sorts of first reaction were searched.", "known_errors": "Such calculations failed our test of whether they predict a measured selectivity. A kinetic rule, which we fixed beforehand, turned their energies into a call of growth on one surface, on the other, or with no selectivity. It was right for 22 of 50 published cases (44%), where always saying “no selectivity” is right for 25. Of the 25 selective cases it got 6 and had 3 backwards, and it called 9 of the other 25 selective. Where all the functionals agreed it was right for 19 of 38. On 24 further cases it got 11, as does that same guess. This tests the slabs, the energies and that rule together, and says nothing of any one energy's accuracy. The simpler comparisons of rates that are given here weren't tested themselves, and neither they nor the methods' agreement should be read as a forecast of whether or where a film grows. Each surface is one small, ideal patch, which is taken to stay as it is. A rate is that of the most reactive site that was found, however scarce, so a face with few such sites can seem as reactive as one with many. Steps, grain boundaries, dirt, later reactions, the precursor's decomposition in the gas and the growth of nuclei are left out, so a ratio of first steps' rates isn't a film's selectivity. This method's transition states missed our check against measurements: r²SCAN+rVV10 put 18 of 19, mostly of small molecules on silicon and metals, lower against the gas than experiments do, and was off by 0.38 eV on average (76% of their mean size, or 3.7 decades in a rate at 250 °C), and rev-vdW-DF2 by 0.30 eV (59%). A second check judged r²SCAN+rVV10's mean errors by pass marks that we fixed beforehand. Its measurements are mostly of small molecules, and its desorptions mostly of weakly bound ones, near 200 K. The 55 free-energy barriers to desorption from metals were 22% off, mostly too high, which passes, but is no better than guessing one value for all (rev-vdW-DF2 was 30% off, mostly too low, and misses). Without Au and Ag r²SCAN+rVV10's error is 32%, which would miss. The 31 on bare oxides and graphite were 18% off, which passes (rev-vdW-DF2 was 29% off, and misses). The 20 prefactors of desorption were 1.5 decades off, mostly too high, which only just passes, but is no better than guessing one value for all. The 16 free-energy barriers to a first reaction on metals were 26% off, mostly too low, which misses (rev-vdW-DF2 was 26% off, mostly too low, and misses). The 14 free-energy barriers to a layer's decomposition on metals were 51% off, mostly too high, which misses, and is no better than guessing one value for all (rev-vdW-DF2 was 50% off, and misses). The worst was four times too high, in a perfect layer that left its fragments no free site, and 3 more layers gave no value. The 10 chances that a precursor reacts at a collision were 4.2 decades off, too high in 8, which misses, and is no better than guessing one value for all (rev-vdW-DF2 was 4.0 decades off, too high in 8, and misses). About half of those references are our estimates from the dose that saturates a face, whereas the calculation is for its best site. The 12 chances that H₂ or CH₄ reacts at a collision with a metal were 1.6 decades off, too high in 12, which passes (rev-vdW-DF2 was 1.0 decades off, too high in 10, and passes). The 43 full layers' densities were 27% off, which misses. On metals the outcome was right for 42 of 43 molecules that react on heating, and 18 of 27 that leave whole, which misses. Another 5 of its slowest cases hadn't ended. No rate was checked for a precursor of Mo, Ru or Hf, on a native oxide, or for any precursor on a layer. The SiO₂ slab isn't in its lowest form. The values here count from the slab as it was prepared, unless they say otherwise.", "definitions": "Energies are electronic ones, in eV, with no zero-point term. A binding energy, a top and a reaction energy count from the surface and the molecule apart, and are negative where they lie lower. A reaction's top is its highest saddle, or what stands in for one, and its products may lie higher still. Its barrier is that top above the whole molecule's bound state, as it's given. No barrier was searched between that state and the gas or a path's start, so the desorption barrier is taken as the binding's size. A reaction's values are those of the site where its path was followed, and its product may lie lower at another. A table of the fastest reaction's rates takes each method's own fastest at each temperature. A star marks what is bound to the surface, and ·H a molecule or ligand that has taken up a hydrogen.", "rates": {"about": "Rates are by transition-state theory, from each named method's energies on r²SCAN+rVV10's structures, with a value for each temperature. The spread is the range of the methods' logarithms. rev-vdW-DF2 and optB88-vdW are close kin, so their agreement shows little. Gases are ideal, with their translation, rigid rotation, symmetry number and spin. Calculated vibrations are r²SCAN+rVV10's harmonic ones, of the whole molecule and of the surface's light atoms that it engages. A small imaginary one counts as real, and any under 50 cm⁻¹ is raised to that. Estimated vibrations come from a rule of ours, which turns a gas's rigid motions into soft vibrations and is fitted to calculated ones, so their prefactors are only typical ones. On 919 calculated states, most of them outside that fit, it misses the free energy's thermal part by 12% on average (about 13-fold in a rate at 280 °C), and by far more with bulky ligands, so it's shifted to match a like calculated state where there is one. Every site is taken to cover 0.2 nm², to match the calculated one, to ignore its neighbours and to trap each molecule that strikes it while it's empty. Desorption follows from that by detailed balance. “At once” marks a constant over kT/h, about 10¹³ s⁻¹, where this theory fails and no spread is given. A reaction's rate is how fast an unreacted site is converted for good, if that were its only reaction. A product can fall back until its by-product leaves, or until a further step uses it up, which is assumed to take a second. Only the time that a site spends unreacted is counted, so a rate can exceed that step's. The rate includes the wait for a molecule, so it can't exceed the collisions, and methods that all reach that limit may still differ on the barrier. Tunnelling, other conformers and a weakly bound molecule's free gliding are left out, so the spread isn't the whole error. These are single steps on an ideal face, and not rates of growth.", "celsius": [250, 400, 550], "pressures_Pa": {"precursor": 10, "co-reactant": 100}}, "surfaces": {"oxidised Cu": {"is": "Cu₂O(100) with 5.6 bridging OH per nm² (a model of copper's native oxide)", "note": "A real native oxide is disordered, can have Cu(II) at its top, and has the metal beneath it. This slab has none of those, and no Cu that lacks a bond.", "slab's_band_edges_from_the_vacuum_eV": {"r²SCAN+rVV10": {"highest_filled": -4.16, "lowest_empty": -3.0}, "HSE06-D3(BJ)": {"highest_filled": -4.9, "lowest_empty": -2.51}}}, "SiO₂": {"is": "amorphous SiO₂ with 4.1 OH per nm²", "note": "This is one patch of 1.5 nm² of one glass, whose sites differ from each other and from other patches'. It has strained small rings, and hollows about 5 Å deep.", "slab's_band_edges_from_the_vacuum_eV": {"r²SCAN+rVV10": {"highest_filled": -8.15, "lowest_empty": -1.93}, "HSE06-D3(BJ)": {"highest_filled": -9.09, "lowest_empty": -1.75}}}}, "precursor_on_the_clean_surfaces": {"oxidised Cu": {"cell": "1.43 nm², 120 atoms before the gas, 1×1 k-points and 540 eV", "doubts": ["Some of these results are doubtful; see the notes after them."], "whole_molecule": {"held_by": "1 bond between its W and the face's O, 1 bond between its Cl and the face's Cu and 2 hydrogen bonds between its Cl and the face's H", "shortest_distances_Å": {"its W to the face's O": 2.0, "its Cl to the face's Cu": 2.35, "its Cl to the face's H": 2.41}, "its_most_stretched_bond": "W–Cl, by 9%", "bader_charge_of_the_bound_molecule_e": -0.8, "binding_energy_eV": {"r²SCAN+rVV10": -2.32, "rev-vdW-DF2": -1.54, "optB88-vdW": -1.76, "HSE06-D3(BJ)": -2.03, "spread": "0.78 eV (34%)"}, "vibrations": "calculated", "desorption": {"log10_prefactor_per_second_at_400_C": 17.4, "log10_rate_constant_per_second": {"r²SCAN+rVV10": [-3.9, 0.9, 3.9], "rev-vdW-DF2": [3.7, 6.7, 8.7], "optB88-vdW": [1.5, 5.1, 7.3], "HSE06-D3(BJ)": [-1.1, 3.0, 5.6], "spread": [7.6, 5.8, 4.8]}}}, "fastest_reaction_by_r²SCAN+rVV10_at_400_C": {"equation": "O–H* + WCl₅ → O–WCl₄* + HCl", "sort": "exchange of its Cl with the face's O–H", "lengths_at_its_top_Å": {"O–H, parting": 1.43, "H–Cl, forming": 1.42, "W–O, forming": 1.96}, "barrier_eV": {"r²SCAN+rVV10": 0.68, "rev-vdW-DF2": 0.39, "optB88-vdW": 0.4, "HSE06-D3(BJ)": 0.58, "spread": "0.29 eV (43%)"}, "reaction_energy_with_the_by_product_in_the_gas_eV": {"r²SCAN+rVV10": -1.71, "rev-vdW-DF2": -1.4, "optB88-vdW": -1.57, "HSE06-D3(BJ)": -1.82, "spread": "0.42 eV (25%)"}, "desorption_barrier_of_the_by_product_eV": {"r²SCAN+rVV10": 0.39, "rev-vdW-DF2": 0.28, "optB88-vdW": 0.33, "HSE06-D3(BJ)": 0.26, "spread": "0.13 eV (33%)"}, "vibrations": "calculated and estimated", "log10_prefactor_per_second_at_400_C": 13.5}, "log10_rate_of_the_fastest_reaction_per_site_per_second": {"r²SCAN+rVV10": [4.1, 4.0, 4.0], "rev-vdW-DF2": [4.1, 4.0, 4.0], "optB88-vdW": [4.1, 4.0, 4.0], "HSE06-D3(BJ)": [4.1, 4.0, 4.0], "spread": [0.0, 0.0, 0.0]}, "other_reactions": [{"equation": "WCl₅ → WCl₄* + Cl*, with one of the face's OH pulled off it and onto the W", "doubts": ["Some of these results are doubtful; see the notes after them."], "r²SCAN+rVV10": {"reaction_energy_eV": -2.69}, "notes_on_the_results": {"doubts": ["At 400 °C its product mostly falls back.", "Another proposed path, which might be lower, came to nothing in DFT.", "Its reaction energy is that of a lower form of the product, to which no way was calculated."]}}], "notes_on_the_results": {"doubts": ["The face has rearranged under the bound molecule, in that 1 of its Cu–O bonds parted. The binding includes that, and no barrier to it was searched for.", "In r²SCAN+rVV10 both the bound molecule and the face have gained spin, so an electron has probably moved between them, and the binding includes that."]}}, "SiO₂": {"cell": "1.45 nm², 101 atoms before the gas, 1×1 k-points and 540 eV", "whole_molecule": {"held_by": "1 bond between its W and the face's O and 3 hydrogen bonds between its Cl and the face's H", "shortest_distances_Å": {"its W to the face's O": 2.2, "its Cl to the face's H": 2.15}, "its_most_stretched_bond": "W–Cl, by 5%", "bader_charge_of_the_bound_molecule_e": -0.04, "binding_energy_eV": {"r²SCAN+rVV10": -1.17, "rev-vdW-DF2": -0.98, "optB88-vdW": -1.15, "HSE06-D3(BJ)": -1.2, "spread": "0.22 eV (19%)"}, "vibrations": "calculated", "desorption": {"log10_prefactor_per_second_at_400_C": 17.8, "log10_rate_constant_per_second": {"r²SCAN+rVV10": [7.5, 9.8, 11.3], "rev-vdW-DF2": [9.3, 11.2, 12.4], "optB88-vdW": [7.7, 10.0, 11.4], "HSE06-D3(BJ)": [7.2, 9.6, 11.0], "spread": [2.1, 1.6, 1.4]}}}, "fastest_reaction_by_r²SCAN+rVV10_at_400_C": {"equation": "O–H* + WCl₅ → O–WCl₄* + HCl", "doubts": ["Some of these results are doubtful; see the notes after them."], "sort": "exchange of its Cl with the face's O–H", "lengths_at_its_top_Å": {"O–H, parting": 2.39, "H–Cl, forming": 1.3, "W–O, forming": 1.86}, "barrier_eV": {"r²SCAN+rVV10": 0.62, "rev-vdW-DF2": 0.63, "optB88-vdW": 0.6, "HSE06-D3(BJ)": 0.64, "spread": "0.04 eV (6%)"}, "reaction_energy_with_the_by_product_in_the_gas_eV": {"r²SCAN+rVV10": -0.64, "rev-vdW-DF2": -0.42, "optB88-vdW": -0.58, "HSE06-D3(BJ)": -0.64, "spread": "0.22 eV (34%)"}, "the_same_with_the_product_settled_to_a_lower_form_which_the_rates_do_not_use_eV": {"r²SCAN+rVV10": -0.91, "rev-vdW-DF2": -0.72, "optB88-vdW": -0.87, "HSE06-D3(BJ)": -0.96, "spread": "0.24 eV (26%)"}, "desorption_barrier_of_the_by_product_eV": "The products lie under 0.1 eV higher apart than where the path ended, which may be a strained state.", "vibrations": "calculated", "log10_prefactor_per_second_at_400_C": 13.7, "notes_on_the_results": {"doubts": ["Another proposed path, which might be lower, came to nothing in DFT.", "Its saddle is very loose, or another motion's."]}}, "log10_rate_of_the_fastest_reaction_per_site_per_second": {"r²SCAN+rVV10": [4.0, 3.4, 2.8], "rev-vdW-DF2": [2.7, 2.1, 1.7], "optB88-vdW": [4.0, 3.3, 2.8], "HSE06-D3(BJ)": [4.0, 3.4, 2.9], "spread": [1.3, 1.3, 1.2]}, "other_reactions": [{"equation": "WCl₅ → WCl₄* + Cl*", "r²SCAN+rVV10": {"reaction_energy_eV": -1.25}}]}}, "co_reactant_on_the_clean_surface": {"oxidised Cu": {"cell": "1.43 nm², 120 atoms before the gas, 1×1 k-points and 540 eV", "whole_molecule": {"held_by": "no bond or hydrogen bond, going by distances", "shortest_distances_Å": {"its H to the face's Cu": 3.04}, "bader_charge_of_the_bound_molecule_e": -0.01, "binding_energy_eV": {"r²SCAN+rVV10": -0.09, "rev-vdW-DF2": -0.07, "optB88-vdW": -0.09, "HSE06-D3(BJ)": -0.1, "spread": "0.03 eV"}, "vibrations": "calculated", "desorption": {"log10_prefactor_per_second_at_400_C": 12.0, "log10_rate_constant_per_second": {"r²SCAN+rVV10": [12.3, 12.2, 12.2], "rev-vdW-DF2": [12.4, 12.4, 12.3], "optB88-vdW": [12.2, 12.2, 12.2], "HSE06-D3(BJ)": [12.1, 12.1, 12.1], "spread": [0.3, 0.3, 0.2]}}}, "fastest_reaction_by_r²SCAN+rVV10_at_400_C": {"equation": "OH* + H₂ → H* + H₂O", "sort": "condensation of its H–H with the face's O–H group", "lengths_at_its_top_Å": {"H–H, parting": 0.88, "H–O, forming": 1.52, "Cu–H, forming": 1.6}, "barrier_eV": {"r²SCAN+rVV10": 1.02, "rev-vdW-DF2": 1.06, "optB88-vdW": 1.12, "HSE06-D3(BJ)": 1.07, "spread": "0.10 eV (10%)"}, "reaction_energy_with_the_by_product_in_the_gas_eV": {"r²SCAN+rVV10": 0.1, "rev-vdW-DF2": 0.08, "optB88-vdW": 0.18, "HSE06-D3(BJ)": 0.02, "spread": "0.16 eV (160%)"}, "desorption_barrier_of_the_by_product_eV": "The products lie under 0.1 eV higher apart than where the path ended, which may be a strained state.", "vibrations": "calculated", "log10_prefactor_per_second_at_400_C": 10.4}, "log10_rate_of_the_fastest_reaction_per_site_per_second": {"r²SCAN+rVV10": [-5.2, -3.1, -1.7], "rev-vdW-DF2": [-5.8, -3.5, -2.1], "optB88-vdW": [-6.1, -3.8, -2.3], "HSE06-D3(BJ)": [-5.5, -3.3, -2.0], "spread": [0.9, 0.7, 0.6]}, "other_reactions": [{"equation": "H₂ → H* + H*", "doubts": ["Some of these results are doubtful; see the notes after them."], "notes_on_the_results": {"doubts": ["At 400 °C its product mostly falls back.", "A stretch of its way has no located saddle, and a higher one may lie there.", "A path with a saddle 0.29 eV lower was passed over, for its poorer product or its other stages."]}}]}}, "co_reactant_on_what_the_precursor_leaves_at_250_C": {"oxidised Cu": {"the_fragment": "It's the product of O–H* + WCl₅ → O–WCl₄* + HCl. The fragment is taken as given. By r²SCAN+rVV10 at 250 °C and 10 Pa it forms at 10^4.1 s⁻¹ for each site. An atom that is called the face's may be the fragment's.", "cell": "1.43 nm², 124 atoms before the gas, 1×1 k-points and 540 eV", "whole_molecule": {"held_by": "no bond or hydrogen bond, going by distances", "shortest_distances_Å": {"its H to the face's W": 2.25}, "bader_charge_of_the_bound_molecule_e": 0.02, "binding_energy_eV": {"r²SCAN+rVV10": -0.08, "rev-vdW-DF2": 0.09, "optB88-vdW": 0.06, "HSE06-D3(BJ)": 0.05, "spread": "0.17 eV"}, "vibrations": "calculated", "desorption": {"log10_rate_constant_per_second": {"r²SCAN+rVV10": ["at once", "at once", "at once"], "rev-vdW-DF2": ["at once", "at once", "at once"], "optB88-vdW": ["at once", "at once", "at once"], "HSE06-D3(BJ)": ["at once", "at once", "at once"]}}}, "fastest_reaction_by_r²SCAN+rVV10_at_400_C": {"equation": "WCl₄* + H₂ → WHCl₃* + HCl", "sort": "transfer of its hydrogen to the fragment's Cl", "lengths_at_its_top_Å": {"H–H, parting": 0.75, "H–Cl, forming": 2.52, "W–H, forming": 2.53}, "barrier_eV": {"r²SCAN+rVV10": 1.05, "rev-vdW-DF2": 1.17, "optB88-vdW": 1.18, "HSE06-D3(BJ)": 1.15, "spread": "0.13 eV (12%)"}, "top_eV": {"r²SCAN+rVV10": 0.97, "rev-vdW-DF2": 1.26, "optB88-vdW": 1.24, "HSE06-D3(BJ)": 1.2, "spread": "0.29 eV (30%)"}, "vibrations": "calculated", "log10_prefactor_per_second_at_400_C": 13.2}}, "SiO₂": {"the_fragment": "It's the product of O–H* + WCl₅ → O–WCl₄* + HCl. The fragment is taken as given. By r²SCAN+rVV10 at 250 °C and 10 Pa it forms at 10^4.0 s⁻¹ for each site. That first reaction has doubts of its own. An atom that is called the face's may be the fragment's.", "cell": "1.45 nm², 105 atoms before the gas, 1×1 k-points and 540 eV", "whole_molecule": {"held_by": "no bond or hydrogen bond, going by distances", "shortest_distances_Å": {"its H to the face's Cl": 3.14}, "bader_charge_of_the_bound_molecule_e": 0.0, "binding_energy_eV": {"r²SCAN+rVV10": -0.07, "rev-vdW-DF2": -0.06, "optB88-vdW": -0.09, "HSE06-D3(BJ)": -0.08, "spread": "0.03 eV"}, "vibrations": "calculated", "desorption": {"log10_prefactor_per_second_at_400_C": 12.2, "log10_rate_constant_per_second": {"r²SCAN+rVV10": [12.7, 12.6, 12.5], "rev-vdW-DF2": [12.7, 12.6, 12.6], "optB88-vdW": [12.5, 12.5, 12.4], "HSE06-D3(BJ)": [12.5, 12.5, 12.4], "spread": [0.2, 0.1, 0.2]}}}, "fastest_reaction_by_r²SCAN+rVV10_at_400_C": {"equation": "WCl₄* + H₂ → WHCl₃* + HCl", "doubts": ["Some of these results are doubtful; see the notes after them."], "sort": "transfer of its hydrogen to the fragment's Cl", "lengths_at_its_top_Å": {"H–H, parting": 0.74, "H–Cl, forming": 3.07, "W–H, forming": 4.13}, "barrier_eV": {"r²SCAN+rVV10": 1.04, "rev-vdW-DF2": 0.97, "optB88-vdW": 1.0, "HSE06-D3(BJ)": 0.99, "spread": "0.07 eV (7%)"}, "top_eV": {"r²SCAN+rVV10": 0.97, "rev-vdW-DF2": 0.91, "optB88-vdW": 0.91, "HSE06-D3(BJ)": 0.9, "spread": "0.07 eV (7%)"}, "the_same_with_the_product_settled_to_a_lower_form_which_the_rates_do_not_use_eV": {"r²SCAN+rVV10": 1.07, "rev-vdW-DF2": 1.07, "optB88-vdW": 1.12, "HSE06-D3(BJ)": 0.94, "spread": "0.18 eV (17%)"}, "vibrations": "calculated", "log10_prefactor_per_second_at_400_C": 11.4, "notes_on_the_results": {"doubts": ["Its saddle is very loose, or another motion's."]}}}}, "comparison": {"about": "These are calculated steps on ideal slabs, and no forecast of whether or where a film grows, even where the methods agree. A rule that we built on such steps called 22 of 50 published cases of selective deposition rightly (44%), where always saying “no selectivity” gets 25. What follows comes from the same states as the rates above. The precursor's uptake is how often an empty site gains it for at least a second. Where the bound molecule stays that long, every collision is assumed to count, less any that a calculated saddle before that state turns back. Otherwise it's the collisions times the chance of its likeliest reaction that leaves its central atom there. It has a range where a product can fall back or carry that atom off, or where the whole molecule, if it ignored its neighbours, would fill most sites but leaves within a second, as the further step that uses that state up takes a second or no time. Where r²SCAN+rVV10 has a by-product leave within that second, its calculated exit is the further step, and gives no range.", "log10_of_the_precursor's_uptake_on_oxidised Cu_over_that_on_SiO₂": {"r²SCAN+rVV10": [0.1, 0.7, 1.2], "rev-vdW-DF2": [1.3, 2.0, 2.3], "optB88-vdW": [0.1, 0.7, 1.2], "HSE06-D3(BJ)": [0.1, 0.6, 1.1], "spread": [1.2, 1.4, 1.2]}, "at_400_C": "By r²SCAN+rVV10, on oxidised Cu the precursor is taken up by reacting (O–H* + WCl₅ → O–WCl₄* + HCl), at about 10^4 s⁻¹. On SiO₂ the precursor is taken up by reacting (O–H* + WCl₅ → O–WCl₄* + HCl), at about 10^3 s⁻¹. Its calculated uptake is within tenfold on the two by r²SCAN+rVV10, optB88-vdW and HSE06-D3(BJ), but at least tenfold faster on oxidised Cu by rev-vdW-DF2. It's over 1 s⁻¹ on both by all 4 methods."}, "run_times": {"about": "Measured hours of all the calculations that this pair draws on, most of which other records share. A card is a GPU.", "programs": ["dft", "dft", "PET-MAD-S 1.6.0", "simple-dftd3 1.7"], "r²SCAN+rVV10": {"core_hours": 815.02}, "rev-vdW-DF2": {"core_hours": 24.87}, "optB88-vdW": {"core_hours": 31.75}, "HSE06-D3(BJ)": {"core_hours": 163.87, "card_hours": 0.07}, "ωB97M-V": {"core_hours": 5.72}, "searches, and other runs": {"core_hours": 190.96, "card_hours": 0.14}}}